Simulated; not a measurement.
{"material": "amorphous SiO₂/largely crystalline HfO₂ with an oxide layer of Sn, at 10.9×10¹⁴ cations/cm²", "family": "thinner and thicker dipole layers between amorphous silica and largely crystalline hafnia", "design": {"dopant": "Sn", "codopant": null, "share": 50, "cations": 12}, "added_cations_1e14_per_cm2": {"Sn": 10.88}, "method": "Learned potentials made this structure. NEP89 quenched the two films, and PET-MAD relaxed them, and then, with every mass set to 25 u, melted the middle of the stack at 5000 K, held it at 3200 K for 4.5 ps, cooled it to 1400 K in 9 ps and then to 100 K, and relaxed it. r²SCAN at 500 eV (PAW, Γ point, dipole correction) then relaxed it for up to 12 steps, towards 0.12 eV/Å. Atoms tagged 0 stayed where the potentials put them, and those tagged 2 moved as one body. The undoped stacks' and crystalline oxides' values were calculated beforehand in the DFT code, with the same PAW files. A threshold shift is the vacuum step of a blank, which is the same stack with a layer of HfO₂, less this stack's. The blank's layer has as many cations as this one. What HSE06 adds to the blank is taken from a blank with eight. No cell was tested for whether bonds still join the silica to the hafnia.", "check_against_measurements": "At this dose the method failed its check. With La, Al and Y, mean shifts from the blank were 0.37 V off, where predicting no shift gives 0.29, though the three came out in the measured order. From the stack with no layer, which wasn't the check's zero, they were 0.20 V off. The measured values were interpolated or scaled from other doses, and the other elements and quantities are unchecked at this one. No measured shift was compared for Sn.", "limits": "There is no silicon channel, gate metal or fixed charge, and the layer was put at the interface by hand. The potentials have no explicit long-range electrostatics. PET-MAD's energies favour large dipoles more than r²SCAN's do, so it probably exaggerates differences between layers. The slab's free faces can set its gap. The melt's height is fixed by an assumed volume for each oxide, which the added thickness mostly repeats.", "note": "This is one small glass. Its step scatters from glass to glass by 0.6 to 1.2 V, depending on the layer, so only the mean of many is a prediction. A state's shares are as the DFT code divides it among the atoms, and another division would give other shares.", "zero_of_the_shifts": "The blank only adds HfO₂ to HfO₂, which should shift nothing, yet its vacuum step lies 0.41 ± 0.05 V from that of the stack with no layer, for an unknown cause. So the zero of these shifts is unsure by about that much, and those from the blank were mostly more negative than the measured ones.", "threshold_shift_of_all_cells_V": {"mean": 0.073, "standard_error": 0.07, "cells": 122, "mean_from_the_stack_with_no_layer": 0.473}, "r2SCAN": {"vacuum_step_hafnia_less_silica_eV": -2.643, "slab_gap_eV": 2.808, "highest_filled_state_shares": {"O": 0.96, "Si": 0.02, "Hf": 0.01, "Sn": 0.02}, "lowest_empty_state_shares": {"O": 0.58, "Si": 0.01, "Hf": 0.09, "Sn": 0.31}, "threshold_shift_V": 0.849, "largest_force_left_eV_per_angstrom": 0.081, "dopants": {"Sn": {"effective_coordination_number": 5.52, "oxygen_bond_angstrom": 2.064, "share_of_its_oxygens_on_Si": 0.29, "share_of_its_oxygens_on_Hf": 0.65}}, "Si_O_Si_bridges": 40, "oxygens_on_one_Si": 16, "O_O_bonds": 0}, "structure_from_the_learned_potentials": {"cell_angstrom": [10.5, 10.5, 31.0], "elements": "O O O O O O O O O O Si O O Si O Si O Si Si Si O O Si O Si Si O O O O O O O O O Si Si Si Si O O O O Si Si Si Si O O O O O O Si O Si Si Si O Si Si O O O Si O O O O O O O O O Hf O O Hf O O O O Hf Hf O Hf Hf O O O O O O O Hf Hf Hf O O O Hf O O O O Hf O O O O O Hf Hf O O O O Hf O O O Hf Hf O O Hf Hf O O O Hf O Hf O O Hf Hf O Hf O Hf O O O O Sn O O O O Sn O Sn Sn O Sn O Sn O O O O Sn O O O O O Sn Sn O O O Sn O Sn O Sn O O", "tags": "111111010110011001101100110001111110100000001100101011010100010101000000212212122222111121121111122112211112221212222211212122112222211111212211111111111111111111111111111111111111", "positions_angstrom": [[2.409, 5.144, 13.054], [3.518, 3.294, 11.4], [9.85, 10.045, 10.984], [1.668, 0.311, 10.021], [4.234, 7.117, 16.399], [10.208, 9.876, 13.526], [4.453, 9.65, 6.921], [9.182, 0.776, 15.42], [8.537, 1.467, 6.472], [8.723, 6.725, 10.895], [2.965, 4.838, 11.512], [7.376, 3.233, 5.159], [0.946, 4.693, 7.161], [6.845, 2.88, 14.354], [5.882, 0.37, 10.886], [6.876, 3.673, 9.082], [5.668, 2.308, 6.684], [6.513, 0.762, 12.36], [0.758, 3.617, 10.414], [7.638, 4.477, 6.2], [7.354, 4.758, 10.132], [7.004, 2.115, 9.491], [7.037, 1.801, 5.944], [3.736, 7.984, 8.98], [10.114, 9.918, 15.149], [0.149, 10.336, 9.645], [4.227, 7.091, 6.573], [0.634, 2.072, 6.752], [2.06, 8.692, 7.054], [1.275, 2.41, 20.625], [8.478, 3.239, 14.298], [4.009, 5.923, 10.795], [8.12, 0.718, 12.438], [9.713, 4.055, 10.493], [2.008, 5.782, 15.537], [10.15, 5.696, 7.185], [7.46, 7.267, 11.794], [1.544, 3.213, 7.49], [5.978, 0.838, 9.331], [6.539, 0.26, 5.567], [0.088, 8.867, 8.886], [5.784, 6.479, 8.55], [7.687, 3.846, 7.698], [4.573, 2.698, 7.81], [2.701, 6.545, 16.76], [4.867, 6.971, 9.843], [0.469, 8.68, 7.304], [9.09, 5.178, 6.059], [6.058, 7.488, 10.902], [5.279, 3.87, 8.725], [8.029, 8.68, 12.35], [10.352, 9.984, 6.529], [1.607, 4.979, 10.621], [9.074, 9.911, 12.353], [9.738, 0.863, 8.659], [1.262, 5.045, 14.264], [5.798, 6.813, 6.942], [8.866, 5.365, 10.078], [4.536, 1.378, 8.766], [9.944, 0.983, 7.059], [3.575, 8.362, 7.391], [7.337, 6.234, 13.03], [6.461, 5.6, 6.113], [6.438, 4.44, 14.716], [6.073, 9.755, 6.784], [7.376, 6.678, 15.813], [9.519, 5.755, 8.678], [6.605, 8.215, 6.632], [3.15, 3.108, 7.149], [6.627, 10.364, 8.2], [1.504, 2.949, 9.078], [10.481, 7.232, 6.787], [4.552, 1.335, 24.024], [9.068, 9.887, 17.832], [1.05, 8.056, 25.413], [1.047, 9.31, 23.83], [8.865, 3.067, 19.869], [6.299, 5.471, 24.313], [6.542, 2.707, 21.688], [1.052, 6.584, 24.025], [6.298, 4.097, 25.783], [8.046, 9.312, 23.83], [9.8, 5.473, 24.313], [4.552, 2.804, 25.415], [4.506, 5.17, 20.123], [0.937, 4.065, 21.736], [5.015, 9.358, 17.859], [0.962, 10.15, 16.077], [8.049, 6.587, 24.023], [6.07, 7.889, 21.658], [2.829, 4.766, 22.18], [1.053, 4.059, 23.833], [6.36, 5.209, 22.141], [8.376, 2.333, 17.319], [9.782, 6.757, 20.249], [6.311, 6.758, 19.944], [2.343, 1.188, 16.749], [2.802, 1.657, 25.841], [2.799, 4.098, 25.791], [9.83, 10.481, 22.217], [8.121, 4.007, 21.676], [9.795, 1.658, 25.84], [2.802, 6.908, 25.841], [6.684, 9.403, 16.371], [8.03, 0.425, 20.449], [4.745, 3.946, 21.78], [2.78, 7.799, 21.755], [6.299, 9.348, 25.788], [8.05, 1.34, 24.014], [4.55, 6.587, 24.022], [2.666, 10.454, 21.95], [9.797, 0.222, 24.314], [2.692, 1.05, 19.99], [6.298, 6.906, 25.84], [9.8, 6.908, 25.839], [4.556, 9.311, 23.828], [4.547, 4.059, 23.832], [2.799, 0.222, 24.313], [4.353, 7.825, 19.612], [1.855, 7.793, 17.292], [1.049, 1.335, 24.03], [4.477, 9.051, 21.62], [4.551, 8.056, 25.413], [9.891, 8.017, 21.838], [2.8, 9.349, 25.782], [8.05, 2.806, 25.409], [7.891, 4.004, 18.304], [1.098, 8.023, 19.84], [8.05, 4.064, 23.827], [6.304, 1.655, 25.838], [8.049, 8.056, 25.414], [9.798, 4.1, 25.784], [6.302, 0.219, 24.312], [9.75, 5.33, 22.101], [2.451, 10.286, 18.348], [0.59, 9.138, 18.062], [7.991, 9.274, 21.704], [6.269, 5.327, 18.057], [1.05, 2.808, 25.417], [4.557, 10.334, 19.994], [2.801, 5.47, 24.318], [9.795, 9.349, 25.785], [8.055, 5.393, 19.97], [6.177, 10.416, 22.122], [5.883, 10.248, 13.457], [9.828, 1.421, 20.68], [6.211, 0.439, 18.334], [4.171, 2.261, 20.851], [0.723, 2.203, 17.139], [8.97, 4.629, 16.552], [2.501, 1.5, 11.449], [3.208, 1.912, 15.164], [4.468, 0.611, 14.471], [8.458, 5.458, 14.507], [8.035, 7.88, 20.28], [7.604, 0.614, 16.811], [1.026, 5.484, 20.269], [9.87, 2.838, 15.858], [0.597, 10.486, 19.963], [6.155, 3.01, 19.017], [9.681, 7.364, 18.272], [6.377, 1.736, 15.437], [6.111, 1.287, 20.273], [4.417, 4.182, 16.452], [3.341, 0.397, 12.762], [6.477, 7.912, 18.307], [2.895, 5.612, 18.158], [3.277, 2.255, 18.372], [4.398, 3.95, 18.384], [1.048, 9.137, 21.701], [9.491, 8.504, 15.615], [0.837, 2.51, 11.583], [10.334, 5.82, 13.945], [5.634, 5.699, 16.12], [0.821, 3.542, 14.67], [8.167, 8.119, 17.087], [6.207, 2.309, 12.943], [2.709, 6.632, 19.975], [4.107, 10.198, 16.264], [9.742, 2.78, 22.186]]}, "structure_after_r2SCAN": {"cell_angstrom": [10.5, 10.5, 31.0], "elements": "O O O O O O O O O O Si O O Si O Si O Si Si Si O O Si O Si Si O O O O O O O O O Si Si Si Si O O O O Si Si Si Si O O O O O O Si O Si Si Si O Si Si O O O Si O O O O O O O O O Hf O O Hf O O O O Hf Hf O Hf Hf O O O O O O O Hf Hf Hf O O O Hf O O O O Hf O O O O O Hf Hf O O O O Hf O O O Hf Hf O O Hf Hf O O O Hf O Hf O O Hf Hf O Hf O Hf O O O O Sn O O O O Sn O Sn Sn O Sn O Sn O O O O Sn O O O O O Sn Sn O O O Sn O Sn O Sn O O", "tags": "111111010110011001101100110001111110100000001100101011010100010101000000212212122222111121121111122112211112221212222211212122112222211111212211111111111111111111111111111111111111", "positions_angstrom": [[2.263, 5.187, 12.923], [3.495, 3.357, 11.308], [9.788, 10.096, 10.897], [1.671, 0.3, 9.931], [3.94, 7.313, 16.165], [10.082, 9.977, 13.385], [4.453, 9.65, 6.921], [8.882, 0.895, 15.191], [8.537, 1.467, 6.472], [8.663, 6.799, 10.832], [2.912, 4.889, 11.413], [7.376, 3.233, 5.159], [0.946, 4.693, 7.161], [6.592, 3.036, 14.141], [5.812, 0.323, 10.85], [6.876, 3.673, 9.082], [5.668, 2.308, 6.684], [6.417, 0.823, 12.283], [0.72, 3.659, 10.384], [7.638, 4.477, 6.2], [7.34, 4.77, 10.129], [6.996, 2.116, 9.517], [7.037, 1.801, 5.944], [3.736, 7.984, 8.98], [9.846, 10.063, 14.962], [0.148, 10.341, 9.6], [4.227, 7.091, 6.573], [0.634, 2.072, 6.752], [2.06, 8.692, 7.054], [0.897, 2.562, 20.31], [8.224, 3.377, 14.096], [3.994, 5.963, 10.778], [8.024, 0.829, 12.32], [9.688, 4.111, 10.534], [1.707, 5.969, 15.296], [10.15, 5.696, 7.185], [7.383, 7.371, 11.676], [1.544, 3.213, 7.49], [5.978, 0.838, 9.331], [6.539, 0.26, 5.567], [0.088, 8.867, 8.886], [5.784, 6.479, 8.55], [7.687, 3.846, 7.698], [4.573, 2.698, 7.81], [2.401, 6.73, 16.499], [4.838, 6.995, 9.806], [0.469, 8.68, 7.304], [9.09, 5.178, 6.059], [5.995, 7.601, 10.823], [5.279, 3.87, 8.725], [7.918, 8.785, 12.252], [10.352, 9.984, 6.529], [1.578, 5.03, 10.493], [8.958, 10.012, 12.216], [9.738, 0.863, 8.659], [1.043, 5.139, 14.046], [5.798, 6.813, 6.942], [8.84, 5.405, 10.071], [4.536, 1.378, 8.766], [9.944, 0.983, 7.059], [3.575, 8.362, 7.391], [7.172, 6.339, 12.893], [6.461, 5.6, 6.113], [6.168, 4.58, 14.494], [6.073, 9.755, 6.784], [7.101, 6.827, 15.585], [9.519, 5.755, 8.678], [6.605, 8.215, 6.632], [3.15, 3.108, 7.149], [6.627, 10.364, 8.2], [1.504, 2.949, 9.078], [10.481, 7.232, 6.787], [4.144, 1.504, 23.669], [8.716, 10.044, 17.606], [0.641, 8.225, 25.059], [0.639, 9.479, 23.476], [8.509, 3.228, 19.559], [5.89, 5.641, 23.958], [6.157, 2.877, 21.344], [0.644, 6.754, 23.671], [5.89, 4.266, 25.429], [7.638, 9.481, 23.476], [9.391, 5.642, 23.959], [4.143, 2.974, 25.06], [4.139, 5.293, 19.795], [0.539, 4.217, 21.389], [4.65, 9.478, 17.59], [0.679, 10.328, 15.872], [7.641, 6.756, 23.668], [5.715, 8.085, 21.354], [2.429, 4.95, 21.817], [0.644, 4.228, 23.479], [5.963, 5.386, 21.781], [8.077, 2.477, 17.067], [9.406, 6.906, 19.944], [5.935, 6.883, 19.673], [2.059, 1.358, 16.457], [2.393, 1.826, 25.486], [2.391, 4.267, 25.437], [9.437, 10.645, 21.877], [7.734, 4.157, 21.34], [9.386, 1.827, 25.486], [2.393, 7.077, 25.486], [6.355, 9.549, 16.127], [7.64, 0.593, 20.134], [4.356, 4.091, 21.438], [2.39, 7.943, 21.473], [5.89, 9.517, 25.434], [7.642, 1.509, 23.66], [4.141, 6.756, 23.667], [2.28, 10.607, 21.62], [9.389, 0.391, 23.959], [2.315, 1.214, 19.674], [5.89, 7.075, 25.486], [9.391, 7.077, 25.485], [4.147, 9.48, 23.474], [4.138, 4.229, 23.478], [2.391, 0.391, 23.959], [3.975, 7.943, 19.369], [1.562, 7.977, 17.032], [0.64, 1.504, 23.676], [4.088, 9.193, 21.291], [4.143, 8.225, 25.058], [9.513, 8.193, 21.509], [2.391, 9.518, 25.428], [7.641, 2.975, 25.055], [7.536, 4.155, 17.996], [0.749, 8.163, 19.548], [7.641, 4.233, 23.473], [5.896, 1.824, 25.483], [7.64, 8.226, 25.06], [9.39, 4.269, 25.43], [5.893, 0.389, 23.958], [9.358, 5.488, 21.76], [2.112, 10.446, 18.071], [0.255, 9.292, 17.758], [7.599, 9.428, 21.364], [5.906, 5.47, 17.736], [0.641, 2.977, 25.063], [4.18, 10.463, 19.663], [2.392, 5.639, 23.963], [9.386, 9.518, 25.431], [7.679, 5.537, 19.645], [5.772, 10.6, 21.78], [5.806, 10.371, 13.434], [9.445, 1.571, 20.346], [5.849, 0.584, 18.045], [3.798, 2.38, 20.573], [0.416, 2.329, 16.934], [8.703, 4.775, 16.308], [2.502, 1.571, 11.239], [2.984, 2.064, 14.908], [4.285, 0.753, 14.282], [8.263, 5.578, 14.353], [7.66, 8.005, 19.984], [7.286, 0.761, 16.57], [0.634, 5.616, 19.92], [9.594, 2.948, 15.631], [0.229, 10.642, 19.648], [5.789, 3.16, 18.686], [9.328, 7.5, 17.994], [6.078, 1.936, 15.254], [5.717, 1.436, 19.95], [4.046, 4.414, 16.108], [3.265, 0.451, 12.585], [6.115, 8.051, 18.049], [2.553, 5.78, 17.882], [2.954, 2.433, 18.082], [4.06, 4.129, 18.027], [0.672, 9.295, 21.363], [9.263, 8.648, 15.476], [0.841, 2.554, 11.551], [10.112, 5.892, 13.689], [5.324, 5.888, 15.802], [0.593, 3.653, 14.519], [7.82, 8.28, 16.848], [6.036, 2.393, 12.74], [2.328, 6.757, 19.699], [3.775, 10.335, 16.019], [9.346, 2.928, 21.862]]}, "run_times": ["melt and quench of 2 cells with the learned potential PET-MAD, 64 runs (180 atoms): 2,368 to 6,278 s each on 4 vCPUs (AMD EPYC, Intel Xeon).", "r²SCAN relaxation, 126 runs (180 atoms): 95 to 953 s each on 16 vCPUs (AMD EPYC, Intel Xeon).", "HSE06 single point, 4 runs (180 atoms): 495 to 912 s each on 16 vCPUs (AMD EPYC, Intel Xeon)."]}